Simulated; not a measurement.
{"formula": "PuCuPF", "space_group": "P4/nmm", "property": "relaxed structure and formation energy", "method": {"name": "r²SCAN", "program": "dft", "known_error": "On compounds of Pa to Cm in our tests, with or without rVV10, it missed over 50 measured formation enthalpies by 0.07 to 0.08 eV per atom and 147 volumes by 2.2% on average."}, "notes": ["A learned potential took the relaxation's first steps, and DFT finished it. No distortion of lower symmetry was looked for, except any that an order of spins or orbitals brings, so the crystal may be unstable against one.", "The values with spin–orbit coupling rest on a further run, with no atom moved and the spins started along c. All the others leave it out. With Pa to Cm we haven't tested the coupling's effect on the formation energy against measurement, and it can differ much between functionals and between programs.", "The hull is built from a list of measured and predicted phases of these elements, in the same method. Most of those were relaxed by a learned potential and then loosely by DFT, which in a few left the potential's cell as it was.", "In our tests the cohesive energies of 22 transition metals missed by 0.4 eV per atom on average, and a compound carries its elements' errors in proportion.", "In our tests the cohesive energies of Th to Cm missed by up to 1 eV per atom.", "The density takes Pu's mass number as 244.", "The states at the Fermi level are averaged over about 0.1 eV.", "Our list of phases has no other structure of this formula, so none was compared.", "A partly filled 5f shell has several states in r²SCAN, and a calculation can end in one that is up to 0.1 eV per atom above the lowest, with another gap and another ranking of the magnetic orders. In our tests, r²SCAN's volumes for metals with moments on plutonium ran from 6% too small to 10% too large.", "The moments on plutonium are the spins alone, without the orbital moment, which opposes the spin and is usually as large or larger. The real moments on plutonium, and their order, may be quite different, and in many such metals they vanish. With five 5f electrons plutonium's real moment is about 1 μB at most, and with six it is zero, so a larger spin here doesn't mean a larger real moment.", "Plutonium has no stable isotope, so this crystal is radioactive.", "r²SCAN can give a metal moments that are too large, or that the real one lacks, and can choose the wrong order."], "caution": "Some of these results are doubtful; see the notes after them.", "structure": {"origin_choice": 2, "cell": {"a": 3.839, "c": 8.427}, "sites": [["Pu", "2c", 0.25, 0.25, 0.3071], ["Cu", "2a", 0.75, 0.25, 0], ["P", "2c", 0.25, 0.25, 0.8312], ["F", "2b", 0.75, 0.25, 0.5]], "relaxed_in": "r²SCAN", "before_relaxation": {"source": "a calculated one from the Alexandria database", "space_group": "P4/nmm", "origin_choice": 2, "cell": {"a": 3.796, "c": 8.565}, "sites": [["Pu", "2c", 0.25, 0.25, 0.306], ["Cu", "2a", 0.75, 0.25, 0], ["P", "2c", 0.25, 0.25, 0.8293], ["F", "2b", 0.75, 0.25, 0.5]]}}, "values": {"formation_energy_eV_per_atom": -1.979, "energy_above_hull_meV_per_atom": 0, "cohesive_energy_eV_per_atom": 4.83, "band_gap_eV": 0.0, "states_at_fermi_level_per_eV_per_atom": 0.19, "unenhanced_sommerfeld_coefficient_mJ_per_K2_per_mol_of_atoms": 0.44, "density_g_per_cm3": 9.56, "volume_Å3_per_atom": 15.52, "magnetic_order": "ferromagnetic", "kind_of_order_is_decided_in_this_method": false, "net_moment_μB_per_formula_unit": 5.01, "formation_energy_with_spin_orbit_eV_per_atom": -1.954, "band_gap_with_spin_orbit_eV": 0.0, "states_at_fermi_level_with_spin_orbit_per_eV_per_atom": 0.17, "dimensions_of_bonding": 3, "is_polar": false, "nearest_neighbours_Å": {"Cu–P": 2.39, "Pu–F": 2.51}, "neighbours": {"Pu": "4 F at 2.51 Å, 4 P at 2.95 Å and 4 Cu at 3.22 Å", "Cu": "4 P at 2.39 Å, 4 Cu at 2.71 Å and 4 Pu at 3.22 Å [CuP₄ tetrahedron]", "P": "4 Cu at 2.39 Å and 4 Pu at 2.95 Å", "F": "4 Pu at 2.51 Å"}, "shortest_distances_of_other_pairs_Å": {"Pu–Pu": 3.84}, "lowest_mixture_of_other_formulas": [{"formula": "PuCu2P2", "space_group": "P-3m1", "share_of_atoms": 0.417, "formation_energy_eV_per_atom": -0.756, "structure_is_by_analogy": true}, {"formula": "PuF3", "space_group": "P6_3cm", "share_of_atoms": 0.333, "formation_energy_eV_per_atom": -4.194, "structure_is_by_analogy": true}, {"formula": "PuP", "space_group": "Fm-3m", "share_of_atoms": 0.167, "formation_energy_eV_per_atom": -1.485, "structure_is_from": "the Materials Project"}, {"formula": "Cu", "share_of_atoms": 0.083}], "energy_above_that_mixture_meV_per_atom": -19}, "notes_on_the_results": {"notes": ["Opposed spins lay about as low or lower in the rougher runs, and that order may not have been relaxed in the structure by which parallel spins then gained, so the kind of order isn't decided.", "Through its 4 P and 4 F, Pu shares faces with 4 Pu, edges with 4 Pu and 4 Cu, and corners with 4 Pu and 8 Cu. Through its 4 P, Cu shares edges with 4 Pu and 4 Cu, and corners with 8 Pu and 4 Cu (Cu–P–Cu 107°).", "The formation energy is relative to distorted δ-Pu (not its usual form, antiferromagnetic in r²SCAN, unlike the real metal), fcc Cu, black P (measured enthalpies usually start from red P or else from white P, which lies higher) and F₂ molecules.", "Relaxing the crystal in its magnetic order failed or led to another order, so its structure is not its own minimum.", "A distortion to a lower symmetry shifts atoms by up to 0.02 Å, which is averaged out in the structure that is given. Before that averaging, Pu has 4 F (1 at 2.50, 1 at 2.51 and 2 at 2.52 Å).", "It has no gap, as the valence and conduction bands overlap, by at least 0.47 eV. DFT can miss strong correlation in the 5f bands of plutonium, so the real states at the Fermi level may be quite different.", "With spin–orbit coupling it has no gap, as the valence and conduction bands, of both spins together, overlap by at least 0.40 eV. Without it there is none, as they overlap by at least 0.33 eV. The two overlaps come from different k-points, so a change in them needn't all be the coupling's.", "Its bands, in r²SCAN, touch or overlap only slightly, and that functional can close a real gap."]}, "run_times": {"relaxation_and_ground_state": ["The learned potential PET-OMat, first guess at the structure, which DFT may not use (8 atoms): 6 s on 4 vCPUs (AMD EPYC).", "r²SCAN single point, 5 runs (8 atoms, spin-polarised): from 22 s (72 k-points) to 77 s (648 k-points) on 4 vCPUs (Intel Xeon), summing to 4.2 min.", "r²SCAN single point, 10 runs (spin-polarised): from 21 s (16 atoms, 200 k-points, light settings) to 12 min (16 atoms, 360 k-points) on 16 vCPUs, summing to 31 min.", "r²SCAN single point (16 atoms, 360 k-points, spin-polarised): 6.2 min on 32 vCPUs (Intel Xeon).", "r²SCAN relaxation, 5 runs (spin-polarised): from 77 s (8 atoms, 294 k-points, 7 steps) to 8.0 min (16 atoms, 168 k-points, 5 steps) on 16 vCPUs (Intel Xeon), summing to 28 min.", "r²SCAN single point with band energies, 2 runs (8 atoms, 648 k-points, spin-polarised): 4.0 min (bands at 35 k-points) and 4.3 min (bands at 468 k-points) on 16 vCPUs (Intel Xeon).", "r²SCAN single point with density of states (8 atoms, 144 k-points, 1,152-point k-mesh for the density of states, spin-polarised): 92 s on 16 vCPUs (Intel Xeon).", "r²SCAN+SOC single point with density of states (8 atoms, 144 k-points, 1,152-point k-mesh for the density of states): 3.7 min on 16 vCPUs (Intel Xeon).", "r²SCAN+SOC single point with band energies (8 atoms, 144 k-points, bands at 21 k-points): 4.8 min on 16 vCPUs (Intel Xeon).", "Together these used 24 vCPU-hours."]}}